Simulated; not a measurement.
{"formula": "SrMoF5", "space_group": "C2/c", "property": "infrared spectrum", "method": {"name": "r²SCAN+U (U = 2.7 eV on Mo), from the harmonic vibrations at Γ and the Born charges, with those charges from Berry phases, and with the electronic permittivity in HSE06", "program": "dft", "known_error": "In our tests of r²SCAN on 200 measured infrared and Raman lines of 41 crystals, half of the frequencies were within 1.6% and nine in ten within 7%, soft ones worst, but no intensity was compared with a measurement; none of those tests was on a magnet."}, "notes": ["In our tests HSE06's electronic permittivity was 5% below the measured one in MnO, and 7 to 25% below PBEsol+U's in four oxides.", "By symmetry, the optical modes are 8Ag + 10Bg, seen in Raman spectra alone; and 10Au + 11Bu, seen in infrared spectra alone.", "Only a few kinds of bond are examined in naming a mode's motion, so it may also stretch others.", "The lines are at their harmonic, transverse frequencies. Stability away from Γ wasn't calculated. Intensities are areas, averaged over directions and for a mole of the formula as it's written. A relative one has the largest as 100, and is null where symmetry forbids the line. Brackets give the direction of the field that is absorbed. Only the main shares of the kinetic energy are given.", "The remaining notes are on the crystal's structure and ground state.", "The gap in r²SCAN+U may be too narrow, but a U on Mo or W can also open a gap in a crystal that is really a metal.", "r²SCAN+U can choose the wrong magnetic order, or give one to a crystal that really has none."], "caution": "The crystal's structure or ground state is in some doubt; see the notes after the results.", "values": {"infrared_active_lines": 21, "strongest_line_cm-1": 493, "its_intensity_km_per_mol": 671, "total_intensity_km_per_mol": 1966, "highest_polar_longitudinal_frequency_cm-1": 615, "lines": [{"frequency_cm-1": 41, "symmetry": "Bg", "relative_intensity": null, "raman_active": true, "kinetic_energy": "F 100%"}, {"frequency_cm-1": 45, "symmetry": "Bg", "relative_intensity": null, "raman_active": true, "kinetic_energy": "F 99%"}, {"frequency_cm-1": 55, "symmetry": "Ag", "relative_intensity": null, "raman_active": true, "kinetic_energy": "F 100%"}, {"frequency_cm-1": 97, "symmetry": "Bu (⊥ b)", "relative_intensity": 2, "raman_active": false, "kinetic_energy": "F 45%, Mo 29%, Sr 26%"}, {"frequency_cm-1": 99, "symmetry": "Ag", "relative_intensity": null, "raman_active": true, "kinetic_energy": "F 96%"}, {"frequency_cm-1": 108, "symmetry": "Bu (⊥ b)", "relative_intensity": 3, "raman_active": false, "kinetic_energy": "F 53%, Sr 25%, Mo 22%"}, {"frequency_cm-1": 119, "symmetry": "Ag", "relative_intensity": null, "raman_active": true, "kinetic_energy": "Sr 86%"}, {"frequency_cm-1": 120, "symmetry": "Au (∥ b)", "relative_intensity": 1, "raman_active": false, "kinetic_energy": "F 75%, Mo 21%"}, {"frequency_cm-1": 142, "symmetry": "Au (∥ b)", "relative_intensity": 8, "raman_active": false, "kinetic_energy": "F 73%, Sr 21%"}, {"frequency_cm-1": 150, "symmetry": "Au (∥ b)", "relative_intensity": 4, "raman_active": false, "kinetic_energy": "F 60%, Mo 31%"}, {"frequency_cm-1": 151, "symmetry": "Bg", "relative_intensity": null, "raman_active": true, "kinetic_energy": "Sr 84%, F 16%"}, {"frequency_cm-1": 160, "symmetry": "Bg", "relative_intensity": null, "raman_active": true, "kinetic_energy": "F 54%, Sr 46%"}, {"frequency_cm-1": 165, "symmetry": "Ag", "relative_intensity": null, "raman_active": true, "kinetic_energy": "F 97%"}, {"frequency_cm-1": 169, "symmetry": "Bu (⊥ b)", "relative_intensity": 2, "raman_active": false, "kinetic_energy": "F 64%, Mo 29%"}, {"frequency_cm-1": 180, "symmetry": "Bu (⊥ b)", "relative_intensity": 0, "raman_active": false, "kinetic_energy": "F 77%"}, {"frequency_cm-1": 182, "symmetry": "Bu (⊥ b)", "relative_intensity": 12, "raman_active": false, "kinetic_energy": "F 54%, Sr 40%"}, {"frequency_cm-1": 188, "symmetry": "Bg", "relative_intensity": null, "raman_active": true, "kinetic_energy": "Sr 54%, F 46%"}, {"frequency_cm-1": 193, "symmetry": "Bg", "relative_intensity": null, "raman_active": true, "kinetic_energy": "F 87%"}, {"frequency_cm-1": 196, "symmetry": "Ag", "relative_intensity": null, "raman_active": true, "kinetic_energy": "F 97%"}, {"frequency_cm-1": 198, "symmetry": "Au (∥ b)", "relative_intensity": 5, "raman_active": false, "kinetic_energy": "F 44%, Sr 32%, Mo 23%"}, {"frequency_cm-1": 199, "symmetry": "Bu (⊥ b)", "relative_intensity": 2, "raman_active": false, "kinetic_energy": "F 84%"}, {"frequency_cm-1": 217, "symmetry": "Au (∥ b)", "relative_intensity": 0, "raman_active": false, "kinetic_energy": "F 62%, Mo 38%"}, {"frequency_cm-1": 221, "symmetry": "Bg", "relative_intensity": null, "raman_active": true, "kinetic_energy": "F 100%"}, {"frequency_cm-1": 238, "symmetry": "Au (∥ b)", "relative_intensity": 0, "raman_active": false, "kinetic_energy": "F 95%"}, {"frequency_cm-1": 241, "symmetry": "Au (∥ b)", "relative_intensity": 0, "raman_active": false, "kinetic_energy": "F 54%, Mo 45%"}, {"frequency_cm-1": 247, "symmetry": "Bu (⊥ b)", "relative_intensity": 0, "raman_active": false, "kinetic_energy": "F 50%, Mo 35%"}, {"frequency_cm-1": 262, "symmetry": "Bu (⊥ b)", "relative_intensity": 23, "raman_active": false, "kinetic_energy": "F 74%, Mo 18%"}, {"frequency_cm-1": 265, "symmetry": "Ag", "relative_intensity": null, "raman_active": true, "kinetic_energy": "F 96%"}, {"frequency_cm-1": 355, "symmetry": "Au (∥ b)", "relative_intensity": 4, "raman_active": false, "kinetic_energy": "F 53%, Mo 46%"}, {"frequency_cm-1": 433, "symmetry": "Bu (⊥ b)", "relative_intensity": 9, "raman_active": false, "kinetic_energy": "F 72%, Mo 28%", "motion": "stretches Mo–F"}, {"frequency_cm-1": 436, "symmetry": "Au (∥ b)", "relative_intensity": 66, "raman_active": false, "kinetic_energy": "F 71%, Mo 29%", "motion": "stretches Mo–F"}, {"frequency_cm-1": 455, "symmetry": "Bg", "relative_intensity": null, "raman_active": true, "kinetic_energy": "F 100%", "motion": "stretches Mo–F"}, {"frequency_cm-1": 463, "symmetry": "Ag", "relative_intensity": null, "raman_active": true, "kinetic_energy": "F 100%", "motion": "stretches Mo–F"}, {"frequency_cm-1": 472, "symmetry": "Bu (⊥ b)", "relative_intensity": 47, "raman_active": false, "kinetic_energy": "F 85%, Mo 15%", "motion": "stretches Mo–F"}, {"frequency_cm-1": 493, "symmetry": "Bu (⊥ b)", "relative_intensity": 100, "raman_active": false, "kinetic_energy": "F 75%, Mo 25%", "motion": "stretches Mo–F"}, {"frequency_cm-1": 496, "symmetry": "Bg", "relative_intensity": null, "raman_active": true, "kinetic_energy": "F 99%", "motion": "stretches Mo–F"}, {"frequency_cm-1": 527, "symmetry": "Au (∥ b)", "relative_intensity": 2, "raman_active": false, "kinetic_energy": "F 78%, Mo 22%", "motion": "stretches Mo–F"}, {"frequency_cm-1": 557, "symmetry": "Ag", "relative_intensity": null, "raman_active": true, "kinetic_energy": "F 100%", "motion": "stretches Mo–F"}, {"frequency_cm-1": 580, "symmetry": "Bg", "relative_intensity": null, "raman_active": true, "kinetic_energy": "F 99%", "motion": "stretches Mo–F"}]}, "structure": {"cell": {"a": 9.641, "b": 6.959, "c": 8.064, "beta": 114.65}, "sites": [["Sr", "4e", 0, 0.4585, 0.25], ["Mo", "4a", 0, 0, 0], ["F", "4e", 0, 0.0852, 0.25], ["F", "8f", 0.0093, 0.2951, 0.9726], ["F", "8f", 0.231, 0.0209, 0.6187]], "relaxed_in": "r²SCAN+U (U = 2.7 eV on Mo)", "starting_structure": "a guess, made by putting other elements into a known structure and scaling its cell"}, "ground_state": {"method": "r²SCAN+U", "program": "dft", "energy_above_hull_meV_per_atom": 25, "magnetic_order": "antiferromagnetic"}, "notes_on_the_results": {"notes": ["The Born charges, as means over directions and each element's atoms, are 2.54 for Sr, 3.25 for Mo and −1.16 for F. A line's dipole needn't follow from the mean Born charges, since their principal values run from −2.30 to −0.41 for F.", "The remaining notes are on the crystal's structure and ground state.", "In rougher runs, whose k-points may differ, another magnetic order lies only 2.3 meV per Mo above the one that is given, and has a gap in r²SCAN+U that is about 0.5 eV narrower."]}, "run_times": {"this_property": ["r²SCAN+U finite-difference Γ-point phonons with their ground state (14 atoms, 45 k-points, spin-polarised): 3.9 min on 16 vCPUs (AMD EPYC).", "r²SCAN+U single point with Berry-phase polarisation, 22 runs (14 atoms, 48 k-points, spin-polarised): 8 to 24 s each on 16 vCPUs, summing to 4.4 min.", "HSE06 single point (14 atoms, 15 k-points, spin-polarised): 16 s on 16 vCPUs (AMD EPYC).", "HSE06 DFPT permittivity and Born charges with their ground state (14 atoms, 15 k-points, spin-polarised): 9.2 min on 16 vCPUs (AMD EPYC).", "Together these used 4.7 vCPU-hours."]}}